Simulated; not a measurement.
{"formula": "La6SnBi2Te3", "space_group": "C2/m", "property": "orbital make-up of the electronic states", "method": {"name": "r²SCAN+rVV10, with Löwdin's projections of the states", "program": "our DFT code", "known_error": "In our tests on 61 crystals, our DFT code and VASP agreed within 0.05 eV on a centre and 1 point on a share nine times in ten, but another choice of orbitals often changes a share by 10 to 60% of itself, and typically moves a centre by 0.1 eV, or by 0.3 for an early metal's d and 0.7 for a metal's p."}, "notes": ["Our DFT code projects the states on free atoms' orbitals, made orthogonal by Löwdin's method, and our own script averages over energy, so counts and shares are approximate.", "A shell's centre is the mean energy of the middle 80% of its filled states, over all its element's atoms, and its marks are the means around their 10% and 90% points. Its count includes its share of the bonds, so a formally empty shell has one too.", "Energies are from the Fermi level, and states are counted down to −12 eV, or −17 for La 5d, Sn 5s, Sn 5p, Bi 6s, Bi 6p, Te 5s and Te 5p. A shell may have gaps between its marks, so its centre is a mean and needn't be a level. Weight in a distant band can pull a mark far out, and the centre too.", "Densities of states are of both spins, and are converged to about 5%, except beside narrow peaks and in dips. Those at the Fermi level are averaged over about 0.1 eV, so beside a steep edge they take in its tail.", "The rest of the states lies in shells that aren't named, such as most elements' outer s, or in no orbital, as between the atoms. Most metals' empty p shells aren't projected on, so their neighbours' counts and shares take in part of that weight.", "The d shell of La is wide enough to take in part of the neighbours' states, so its weight in the filled states and at the Fermi level can be too high.", "The f shell of La is empty in the free atom, so its count is mixed in from other states, and its weight in the filled states and at the Fermi level depends much on the projection.", "These states are calculated without spin–orbit coupling, which would split Bi 6p, Sn 5p and Te 5p."], "values": {"filled_shells": {"La 5d": {"electrons_per_atom": 2.0, "centre_eV": null, "lower_mark_eV": null, "upper_mark_eV": -0.6}, "La 4f": {"electrons_per_atom": 0.2, "centre_eV": -1.88, "lower_mark_eV": -4.2, "upper_mark_eV": -0.2}, "Sn 5s": {"electrons_per_atom": 1.3, "centre_eV": -6.87, "lower_mark_eV": -7.0, "upper_mark_eV": -6.1}, "Sn 5p": {"electrons_per_atom": 3.0, "centre_eV": -1.35, "lower_mark_eV": -2.3, "upper_mark_eV": -1.0}, "Bi 6s": {"electrons_per_atom": 1.6, "centre_eV": -10.81, "lower_mark_eV": -10.9, "upper_mark_eV": -10.7}, "Bi 6p": {"electrons_per_atom": 3.7, "centre_eV": -2.27, "lower_mark_eV": -3.2, "upper_mark_eV": -1.7}, "Te 5s": {"electrons_per_atom": 1.6, "centre_eV": -12.02, "lower_mark_eV": -12.1, "upper_mark_eV": -11.8}, "Te 5p": {"electrons_per_atom": 4.4, "centre_eV": -3.8, "lower_mark_eV": -4.4, "upper_mark_eV": -2.8}}, "states_at_the_fermi_level_per_eV_per_atom": 0.38, "mean_states_per_eV_per_atom_in_ranges_from_the_fermi_level": {"−1.5 to 0 eV": 0.41, "−0.3 to 0 eV": 0.32, "0 to 0.3 eV": 0.43, "0 to 1.5 eV": 1.59}, "shares_at_the_fermi_level_percent": {"La 5d": 73, "La 4f": 12, "Bi 6p": 4, "Te 5p": 4, "Sn 5p": 3, "the rest": 5}, "states_at_the_fermi_level_per_eV_per_atom_of_its_element": {"La 5d": 0.56, "La 4f": 0.094, "Sn 5s": 0.002, "Sn 5p": 0.13, "Bi 6s": 0.002, "Bi 6p": 0.084, "Te 5s": 0.003, "Te 5p": 0.055}}, "structure": {"cell": {"a": 20.144, "b": 4.632, "c": 9.252, "beta": 102.93}, "sites": [["La", "4i", 0.1629, 0, 0.0829], ["La", "4i", 0.167, 0, 0.582], ["La", "4i", 0.5001, 0, 0.2411], ["Sn", "2a", 0, 0, 0], ["Bi", "4i", 0.333, 0, 0.6656], ["Te", "2c", 0, 0, 0.5], ["Te", "4i", 0.332, 0, 0.1666]], "relaxed_in": "r²SCAN+rVV10", "starting_structure": "a calculated one from the Alexandria database"}, "ground_state": {"method": "r²SCAN+rVV10", "program": "our DFT code", "energy_above_hull_meV_per_atom": 9, "magnetic_order": "none"}, "notes_on_the_results": {"notes": ["Part of La 5d lies far down, among the s bands, which pull its lower mark down to −7.5 eV, and can pull its centre too, which comes out at −2.61 eV, so neither is given as a value.", "Within 1.5 eV of the Fermi level the density of states, per eV and atom and averaged over about 0.1 eV, is highest (9.74) at the upper end of that range. Within 1.5 eV of the Fermi level it is lowest (0.10) at −0.70 eV."]}, "run_times": {"this_property": ["Our DFT code, r²SCAN+rVV10 single point with density of states (12 atoms, 256 k-points, 1,800-point k-mesh for the density of states): 2.3 min on 16 vCPUs (AMD EPYC)."]}}